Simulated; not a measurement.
{"subject": "Diffusion of Be along the Σ11 (113)[1-10] symmetric tilt boundary of Ir (fcc)", "series": ["Solutes and the host's own atoms diffusing along the Σ11 (113)[1-10] symmetric tilt boundary of Ir (fcc), in which the moving element changes", "Diffusion of Be along grain boundaries of Ir (fcc), in which the boundary changes", "Diffusion of Be along the Σ11 (113)[1-10] symmetric tilt boundary of metals, in which the host changes"], "method": "Plane-wave PAW r²SCAN, at a cutoff of 570 eV, with no spin–orbit coupling, zero-point energy, tunnelling or entropy. The periodic cell has 154 sites and one defect, 9.0 Å from its images. Its size is fixed, as are the atoms at its second boundary, 12.9 Å away. The perfect crystal's cell has 108 sites, and meshes that are about as dense. A learned potential proposed the defect's forms and the hops between them, some of several atoms at once, within about 4.5 Å of the boundary. An optimiser of ours then relaxed on r²SCAN's forces the forms that might be lowest, and the forms and saddles of the lowest routes, aiming at 0.03 eV/Å, on 4 k-points and with a Gaussian smearing of 0.25 eV. Those runs had no spin. It passed by those of the host's hops that the potential, corrected by the case's DFT results, put about 0.3 eV or more under their route's top. Hops in which atoms pass from site to site in a ring round the cell were left out. Each relaxed hop was traced from end to end, in steps that move no atom by more than about 1 Å, so a short one may have no points but its ends and its top. No frequencies were calculated. Each energy is a single point on 28 k-points, with a search for lower electronic states, extrapolated from a smearing of 0.15 eV. There the program solves a few k-points and interpolates to the rest, and the search's trials take a coarser mesh. The other methods are such single points on r²SCAN's deciding structures, on 28 k-points, scaled to their own volume of Ir: PBEsol (330 eV, lengths × 0.9959) and RPBE (330 eV, lengths × 1.011). Lengths, charges and moments are r²SCAN's. A route is a chain of hops that carries Be on without end, at least partly along the named direction, and its migration barrier is its highest point over that defect's lowest form. A guest and its vacancy or extra atom travel together, within about half the cell's width, so routes on which they part are left out. Each activation energy counts from the lowest state in its own cell, so where the boundary binds the mover it can have a higher one than the crystal and still carry more. An activation energy adds the cost of forming that defect from the lowest state of Be in the same cell, with the host's atoms taken from or given to the perfect crystal.", "known_errors": "In random cases without a gap, a second search, twice as hard and on another potential, changed the easiest direction's value by 0.03 eV on average (2% of the mean value), and by over 0.1 eV in 4 of 32, and the other direction's by 0.02 eV on average (1% of the mean value), and by over 0.1 eV in 3 of 32. In tests, mostly of metals' grain boundaries, a new search in a cell of about twice the area changed the easiest direction's value by 0.15 eV on average (8% of the mean value), and by over 0.1 eV in 7 of 12, and the other direction's by 0.13 eV on average (6% of the mean value), and by over 0.1 eV in 3 of 11. One ordered boundary or interface at 0 K isn't a real one, which is more disordered and has many routes.", "lab_check": "This sort missed its lab check, of activation energies in metals. Differences between guests in one metal were off by 0.41 eV, or 148% of their measured size. Differences between metals' self-diffusion were off by 0.50 eV, or 54% of their measured size. Most guests' measurements are of the triple product, which includes segregation, and were compared with the route's top over the guest in the perfect crystal. The median of three of our higher-energy boundaries stood for a polycrystal. Each was taken in its easiest direction, though a real polycrystal needs the harder ones too.", "clean_boundary": {"method": "r²SCAN", "crystal": "fcc", "sigma": 11, "disorientation_deg": 50.48, "energy_J_m2": 0.605, "excess_volume_A": 0.13, "work_of_separation_J_m2": 5.66, "roomiest_hole_radius_A": 2.08, "roomiest_hole_radius_in_the_bulk_A": 1.92, "repeat_in_coincidence_cells": 1, "found_by": "A search of 2,755 trials on interatomic potentials, ranked by the learned PET-MAD, varied the grains' slide, the boundary's number of atoms and its repeat, at the crystal's composition. r²SCAN relaxed the lowest candidates, and this is the lowest of those that ended soundly, or the simplest that ties with it."}, "in_the_perfect_crystal": [{"defect": "Be on a site", "searched": {"PET-MAD": {"starts": 5, "forms": 1}, "r²SCAN": {"forms": 1}}, "forms": [{"form": "A", "Be": {"neighbours_A": {"Ir": [2.68, 2.68, 2.68, 2.68, 2.69, 2.69, 2.69, 2.69, 2.69, 2.69, 2.69, 2.69]}, "next_atom_beyond_those_A": 3.82, "Voronoi_volume_A3": 13.7, "from_the_nearest_Ir_site_A": 0.0, "Bader_charge_e": 1.63}, "over_the_lowest_form_eV": {"r²SCAN": 0.0}}], "lowest_form_over_the_lowest_state_of_Be_here_eV": {"r²SCAN": 0.0, "PBEsol": 0.0, "RPBE": 0.0}}, {"defect": "Be in place of Ir, with one Ir vacancy", "searched": {"PET-MAD": {"starts": 20, "forms": 6, "paths": 10}, "r²SCAN": {"forms": 4, "paths": 2}}, "forms": [{"form": "A", "Be": {"neighbours_A": {"Ir": [2.58, 2.62, 2.62, 2.62, 2.62, 2.69, 2.69, 2.76, 2.76, 2.76, 2.76, 2.86]}, "next_atom_beyond_those_A": 3.72, "Voronoi_volume_A3": 13.8, "from_the_nearest_Ir_site_A": 0.15, "Bader_charge_e": 1.63}, "emptiest_Ir_site_before_it_was_emptied": {"neighbours_A": {"Ir": [2.72, 2.72, 2.72, 2.72, 2.72, 2.72, 2.72, 2.72, 2.72, 2.72, 2.72, 2.72]}, "next_atom_beyond_those_A": 3.84, "Voronoi_volume_A3": 14.2}, "nearest_atom_to_that_site_now_A": 2.68, "Be_to_that_A": 5.29, "over_the_lowest_form_eV": {"r²SCAN": 0.0}}, {"form": "B", "Be": {"neighbours_A": {"Ir": [2.66, 2.66, 2.66, 2.67, 2.67, 2.69, 2.69, 2.69, 2.69, 2.71, 2.74, 2.74]}, "next_atom_beyond_those_A": 3.81, "Voronoi_volume_A3": 13.7, "from_the_nearest_Ir_site_A": 0.03, "Bader_charge_e": 1.63}, "emptiest_Ir_site_before_it_was_emptied": {"neighbours_A": {"Ir": [2.72, 2.72, 2.72, 2.72, 2.72, 2.72, 2.72, 2.72, 2.72, 2.72, 2.72, 2.72]}, "next_atom_beyond_those_A": 3.84, "Voronoi_volume_A3": 14.2}, "nearest_atom_to_that_site_now_A": 2.67, "Be_to_that_A": 4.74, "over_the_lowest_form_eV": {"r²SCAN": 0.06}}, {"form": "C", "Be": {"neighbours_A": {"Ir": [2.65, 2.66, 2.66, 2.66, 2.66, 2.66, 2.71, 2.71, 2.71, 2.71, 2.73]}, "next_atom_beyond_those_A": 3.76, "Voronoi_volume_A3": 14.8, "from_the_nearest_Ir_site_A": 0.05, "Bader_charge_e": 1.61}, "emptiest_Ir_site_before_it_was_emptied": {"neighbours_A": {"Ir": [2.72, 2.72, 2.72, 2.72, 2.72, 2.72, 2.72, 2.72, 2.72, 2.72, 2.72, 2.72]}, "next_atom_beyond_those_A": 3.84, "Voronoi_volume_A3": 14.2}, "nearest_atom_to_that_site_now_A": 2.66, "Be_to_that_A": 2.67, "over_the_lowest_form_eV": {"r²SCAN": 0.21}}], "lowest_form_over_the_lowest_state_of_Be_here_eV": {"r²SCAN": 1.66, "PBEsol": 1.91, "RPBE": 1.57}, "main_hops": [{"hop": 1, "between_forms": ["C", "C"], "atoms_that_move_A": [["Be", 2.63]], "Be_at_the_top": {"neighbours_A": {"Ir": [2.33, 2.33, 2.33, 2.33]}, "next_atom_beyond_those_A": 2.98, "Voronoi_volume_A3": 16.7, "Bader_charge_e": 1.64}, "top_over_its_two_ends_eV": {"r²SCAN": [0.07, 0.07]}, "top_over_the_lowest_form_eV": {"r²SCAN": 0.28}}, {"hop": 2, "between_forms": ["C", "C"], "atoms_that_move_A": [["Ir", 2.63]], "Ir_at_the_top": {"neighbours_A": {"Be": [2.24], "Ir": [2.44, 2.54, 2.65, 2.65, 2.85]}, "next_atom_beyond_those_A": 3.15, "Voronoi_volume_A3": 17.5, "Bader_charge_e": -0.36}, "top_over_its_two_ends_eV": {"r²SCAN": [1.64, 1.64]}, "top_over_the_lowest_form_eV": {"r²SCAN": 1.85}}], "lowest_route_in_any_direction": {"hops_in_a_repeat": 4, "repeat_A": 2.72, "highest_hop": 2, "migration_barrier_eV": {"r²SCAN": 1.85, "PBEsol": 1.95, "RPBE": 1.72}}}, {"defect": "Be as an interstitial, or on a site beside an interstitial Ir atom", "not_calculated": "The learned potential put this defect's forms, and any routes that it found, over 1 eV above another's."}], "at_the_boundary": [{"defect": "Be on a site", "searched": {"PET-MAD": {"starts": 20, "forms": 4}, "r²SCAN": {"forms": 3}}, "forms": [{"form": "A", "Be": {"height_A": 1.32, "neighbours_A": {"Ir": [2.5, 2.62, 2.62, 2.62, 2.63, 2.63, 2.7, 2.71, 2.73, 2.73, 2.82]}, "next_atom_beyond_those_A": 3.74, "Voronoi_volume_A3": 14.0, "from_the_nearest_Ir_site_A": 0.03, "Bader_charge_e": 1.61}, "over_the_lowest_form_eV": {"r²SCAN": 0.0}}], "lowest_form_over_the_lowest_state_of_Be_here_eV": {"r²SCAN": 0.0, "PBEsol": 0.0, "RPBE": 0.0}}, {"defect": "Be in place of Ir, with one Ir vacancy", "searched": {"PET-MAD": {"starts": 103, "forms": 78, "paths": 261}, "r²SCAN": {"forms": 16, "paths": 9, "further_tops_looked_at": 2}}, "forms": [{"form": "A", "Be": {"height_A": 1.35, "neighbours_A": {"Ir": [2.47, 2.58, 2.59, 2.59, 2.6, 2.6, 2.72, 2.77, 2.77, 2.79]}, "next_atom_beyond_those_A": 3.69, "Voronoi_volume_A3": 15.0, "from_the_nearest_Ir_site_A": 0.06, "Bader_charge_e": 1.61}, "emptiest_Ir_site_before_it_was_emptied": {"height_A": 1.29, "neighbours_A": {"Ir": [2.58, 2.67, 2.67, 2.67, 2.67, 2.68, 2.72, 2.72, 2.76, 2.76, 2.8]}, "next_atom_beyond_those_A": 3.75, "Voronoi_volume_A3": 14.6}, "nearest_atom_to_that_site_now_A": 2.47, "Be_to_that_A": 2.71, "over_the_lowest_form_eV": {"r²SCAN": 0.0}}, {"form": "B", "Be": {"height_A": 1.31, "neighbours_A": {"Ir": [2.49, 2.61, 2.62, 2.63, 2.63, 2.63, 2.69, 2.72, 2.73, 2.74, 2.84]}, "next_atom_beyond_those_A": 3.73, "Voronoi_volume_A3": 14.0, "from_the_nearest_Ir_site_A": 0.02, "Bader_charge_e": 1.61}, "emptiest_Ir_site_before_it_was_emptied": {"height_A": 1.29, "neighbours_A": {"Ir": [2.58, 2.67, 2.67, 2.67, 2.67, 2.68, 2.72, 2.72, 2.76, 2.76, 2.8]}, "next_atom_beyond_those_A": 3.75, "Voronoi_volume_A3": 14.6}, "nearest_atom_to_that_site_now_A": 2.5, "Be_to_that_A": 5.37, "over_the_lowest_form_eV": {"r²SCAN": 0.02}}, {"form": "C", "Be": {"height_A": 1.31, "neighbours_A": {"Ir": [2.48, 2.61, 2.62, 2.63, 2.63, 2.66, 2.68, 2.71, 2.74, 2.81, 2.81]}, "next_atom_beyond_those_A": 3.72, "Voronoi_volume_A3": 14.1, "from_the_nearest_Ir_site_A": 0.04, "Bader_charge_e": 1.61}, "emptiest_Ir_site_before_it_was_emptied": {"height_A": 3.56, "neighbours_A": {"Ir": [2.67, 2.67, 2.7, 2.71, 2.71, 2.72, 2.72, 2.72, 2.72, 2.74, 2.74, 2.74]}, "next_atom_beyond_those_A": 3.83, "Voronoi_volume_A3": 14.1}, "nearest_atom_to_that_site_now_A": 2.57, "Be_to_that_A": 4.7, "over_the_lowest_form_eV": {"r²SCAN": 0.05}}, {"form": "D", "Be": {"height_A": 1.29, "neighbours_A": {"Ir": [2.48, 2.57, 2.61, 2.63, 2.64, 2.65, 2.68, 2.7, 2.73, 2.76, 2.82]}, "next_atom_beyond_those_A": 3.72, "Voronoi_volume_A3": 13.8, "from_the_nearest_Ir_site_A": 0.06, "Bader_charge_e": 1.61}, "emptiest_Ir_site_before_it_was_emptied": {"height_A": 1.29, "neighbours_A": {"Ir": [2.58, 2.67, 2.67, 2.67, 2.67, 2.68, 2.72, 2.72, 2.76, 2.76, 2.8]}, "next_atom_beyond_those_A": 3.75, "Voronoi_volume_A3": 14.6}, "nearest_atom_to_that_site_now_A": 2.48, "Be_to_that_A": 3.72, "over_the_lowest_form_eV": {"r²SCAN": 0.07}}, {"form": "E", "Be": {"height_A": 0.11, "neighbours_A": {"Ir": [2.41, 2.41, 2.42]}, "next_atom_beyond_those_A": 2.92, "Voronoi_volume_A3": 18.0, "from_the_nearest_Ir_site_A": 1.18, "Bader_charge_e": 1.61}, "emptiest_Ir_site_before_it_was_emptied": {"height_A": 1.29, "neighbours_A": {"Ir": [2.58, 2.67, 2.67, 2.67, 2.67, 2.68, 2.72, 2.72, 2.76, 2.76, 2.8]}, "next_atom_beyond_those_A": 3.75, "Voronoi_volume_A3": 14.6}, "nearest_atom_to_that_site_now_A": 1.41, "Be_to_that_A": 1.41, "over_the_lowest_form_eV": {"r²SCAN": 0.34}}, {"form": "F", "Be": {"height_A": 0.01, "neighbours_A": {"Ir": [2.6, 2.61, 2.66, 2.7, 2.71, 2.71, 2.72, 2.72, 2.8, 2.82, 2.86]}, "next_atom_beyond_those_A": 3.78, "Voronoi_volume_A3": 15.3, "from_the_nearest_Ir_site_A": 0.11, "Bader_charge_e": 1.59}, "emptiest_Ir_site_before_it_was_emptied": {"height_A": 1.29, "neighbours_A": {"Ir": [2.58, 2.67, 2.67, 2.67, 2.67, 2.68, 2.72, 2.72, 2.76, 2.76, 2.8]}, "next_atom_beyond_those_A": 3.75, "Voronoi_volume_A3": 14.6}, "nearest_atom_to_that_site_now_A": 2.49, "Be_to_that_A": 2.78, "over_the_lowest_form_eV": {"r²SCAN": 0.53}}, {"form": "G", "Be": {"height_A": 1.39, "neighbours_A": {"Ir": [2.53, 2.55, 2.55, 2.61, 2.66, 2.67, 2.67, 2.67, 2.73, 2.74]}, "next_atom_beyond_those_A": 3.71, "Voronoi_volume_A3": 14.9, "from_the_nearest_Ir_site_A": 0.13, "Bader_charge_e": 1.59}, "emptiest_Ir_site_before_it_was_emptied": {"height_A": 0.0, "neighbours_A": {"Ir": [2.72, 2.72, 2.74, 2.74, 2.74, 2.74, 2.76, 2.76, 2.76, 2.76, 2.8, 2.8]}, "next_atom_beyond_those_A": 3.9, "Voronoi_volume_A3": 15.0}, "nearest_atom_to_that_site_now_A": 2.69, "Be_to_that_A": 2.92, "over_the_lowest_form_eV": {"r²SCAN": 0.54}}, {"form": "H", "Be": {"height_A": 0.07, "neighbours_A": {"Ir": [2.59, 2.6, 2.62, 2.62, 2.67, 2.67, 2.7, 2.7, 2.78, 2.78, 3.01]}, "next_atom_beyond_those_A": 3.74, "Voronoi_volume_A3": 15.2, "from_the_nearest_Ir_site_A": 0.21, "Bader_charge_e": 1.59}, "emptiest_Ir_site_before_it_was_emptied": {"height_A": 1.29, "neighbours_A": {"Ir": [2.58, 2.67, 2.67, 2.67, 2.67, 2.68, 2.72, 2.72, 2.76, 2.76, 2.8]}, "next_atom_beyond_those_A": 3.75, "Voronoi_volume_A3": 14.6}, "nearest_atom_to_that_site_now_A": 2.52, "Be_to_that_A": 2.94, "over_the_lowest_form_eV": {"r²SCAN": 0.59}}, {"form": "I", "Be": {"height_A": 0.01, "neighbours_A": {"Ir": [2.66, 2.66, 2.68, 2.69, 2.7, 2.7, 2.72, 2.75, 2.8, 2.81, 2.82]}, "next_atom_beyond_those_A": 3.79, "Voronoi_volume_A3": 15.5, "from_the_nearest_Ir_site_A": 0.08, "Bader_charge_e": 1.58}, "emptiest_Ir_site_before_it_was_emptied": {"height_A": 2.34, "neighbours_A": {"Ir": [2.67, 2.67, 2.68, 2.72, 2.72, 2.74, 2.74, 2.74, 2.74, 2.74, 2.75, 2.75]}, "next_atom_beyond_those_A": 3.82, "Voronoi_volume_A3": 14.3}, "nearest_atom_to_that_site_now_A": 2.59, "Be_to_that_A": 2.73, "over_the_lowest_form_eV": {"r²SCAN": 0.84}}], "lowest_form_over_the_lowest_state_of_Be_here_eV": {"r²SCAN": 1.43, "PBEsol": 1.63, "RPBE": 1.34}, "main_hops": [{"hop": 1, "between_forms": ["G", "H"], "atoms_that_move_A": [["Be", 3.06]], "Be_at_the_top": {"height_A": 0.71, "neighbours_A": {"Ir": [2.23, 2.32, 2.34]}, "next_atom_beyond_those_A": 2.88, "Voronoi_volume_A3": 17.9, "Bader_charge_e": 1.62}, "top_over_its_two_ends_eV": {"r²SCAN": [0.26, 0.21]}, "top_over_the_lowest_form_eV": {"r²SCAN": 0.8}}, {"hop": 2, "between_forms": ["E", "D"], "atoms_that_move_A": [["Ir", 2.65], ["Be", 1.41]], "Be_at_the_top": {"height_A": 0.32, "neighbours_A": {"Ir": [2.28, 2.32, 2.42, 2.43]}, "next_atom_beyond_those_A": 2.75, "Voronoi_volume_A3": 16.0, "Bader_charge_e": 1.63}, "top_over_its_two_ends_eV": {"r²SCAN": [0.97, 1.24]}, "top_over_the_lowest_form_eV": {"r²SCAN": 1.31}}, {"hop": 3, "between_forms": ["D", "A"], "atoms_that_move_A": [["Ir", 2.37]], "Ir_at_the_top": {"height_A": 0.0, "neighbours_A": {"Ir": [2.5, 2.56, 2.57]}, "next_atom_beyond_those_A": 2.82, "Voronoi_volume_A3": 18.5, "Bader_charge_e": 0.09}, "top_over_its_two_ends_eV": {"r²SCAN": [1.24, 1.31]}, "top_over_the_lowest_form_eV": {"r²SCAN": 1.31}}, {"hop": 4, "between_forms": ["F", "I"], "atoms_that_move_A": [["Ir", 2.62]], "Ir_at_the_top": {"height_A": 1.39, "neighbours_A": {"Be": [2.23], "Ir": [2.47, 2.59, 2.65, 2.69, 2.88, 2.93, 3.05]}, "next_atom_beyond_those_A": 3.37, "Voronoi_volume_A3": 17.3, "Bader_charge_e": -0.43}, "top_over_its_two_ends_eV": {"r²SCAN": [1.42, 1.11]}, "top_over_the_lowest_form_eV": {"r²SCAN": 1.95}}], "lowest_route_along_[1-10]": {"hops_in_a_repeat": 5, "repeat_A": {"[1-10]": 2.72, "[33-2]": 0.0}, "highest_hop": 3, "migration_barrier_eV": {"r²SCAN": 1.31, "PBEsol": 1.47, "RPBE": 1.26}}, "lowest_route_along_[33-2]": {"hops_in_a_repeat": 8, "repeat_A": {"[1-10]": 1.36, "[33-2]": 4.51}, "highest_hop": 4, "migration_barrier_eV": {"r²SCAN": 1.95, "PBEsol": 2.04, "RPBE": 1.79}}}, {"defect": "Be as an interstitial, or on a site beside an interstitial Ir atom", "searched": {"PET-MAD": {"starts": 115, "forms": 14, "paths": 62}, "r²SCAN": {"forms": 3, "paths": 3, "further_tops_looked_at": 1}}, "forms": [{"form": "A", "Be": {"height_A": 0.01, "neighbours_A": {"Ir": [2.17, 2.17, 2.2, 2.2, 2.2, 2.2]}, "next_atom_beyond_those_A": 2.58, "Voronoi_volume_A3": 9.7, "from_the_nearest_Ir_site_A": 2.03, "Bader_charge_e": 1.62}, "over_the_lowest_form_eV": {"r²SCAN": 0.0}}, {"form": "B", "Be": {"height_A": 1.77, "neighbours_A": {"Ir": [2.08, 2.08, 2.09, 2.09, 2.11, 2.14]}, "next_atom_beyond_those_A": 3.32, "Voronoi_volume_A3": 9.3, "from_the_nearest_Ir_site_A": 1.88, "Bader_charge_e": 1.57}, "over_the_lowest_form_eV": {"r²SCAN": 1.88}}, {"form": "C", "Be": {"height_A": 0.0, "neighbours_A": {"Ir": [2.0, 2.01, 2.07, 2.07, 2.5, 2.5]}, "next_atom_beyond_those_A": 3.25, "Voronoi_volume_A3": 10.7, "from_the_nearest_Ir_site_A": 1.51, "Bader_charge_e": 1.57}, "over_the_lowest_form_eV": {"r²SCAN": 2.95}}], "lowest_form_over_the_lowest_state_of_Be_here_eV": {"r²SCAN": 0.31, "PBEsol": 0.36, "RPBE": 0.29}, "main_hops": [{"hop": 1, "between_forms": ["A", "C"], "atoms_that_move_A": [["Be", 2.66]], "Be_at_the_top": {"height_A": 0.0, "neighbours_A": {"Ir": [1.94, 2.05, 2.05, 2.16]}, "next_atom_beyond_those_A": 2.6, "Voronoi_volume_A3": 10.6, "Bader_charge_e": 1.58}, "top_over_its_two_ends_eV": {"r²SCAN": [2.98, 0.03]}, "top_over_the_lowest_form_eV": {"r²SCAN": 2.98}}, {"hop": 2, "between_forms": ["A", "B"], "atoms_that_move_A": [["Be", 3.23]], "Be_at_the_top": {"height_A": 1.1, "neighbours_A": {"Ir": [1.91, 2.06, 2.06, 2.15]}, "next_atom_beyond_those_A": 2.79, "Voronoi_volume_A3": 11.3, "Bader_charge_e": 1.59}, "top_over_its_two_ends_eV": {"r²SCAN": [3.47, 1.59]}, "top_over_the_lowest_form_eV": {"r²SCAN": 3.47}}], "lowest_route_along_[1-10]": {"hops_in_a_repeat": 2, "repeat_A": {"[1-10]": 2.72, "[33-2]": 0.0}, "highest_hop": 1, "migration_barrier_eV": {"r²SCAN": 2.98, "PBEsol": 3.13, "RPBE": 2.78}}, "lowest_route_along_[33-2]": {"hops_in_a_repeat": 2, "repeat_A": {"[1-10]": 1.36, "[33-2]": 4.51}, "highest_hop": 2, "migration_barrier_eV": {"r²SCAN": 3.47, "PBEsol": 3.63, "RPBE": 3.25}}}], "result": {"in the perfect crystal": {"carried_in_r²SCAN_by": "Be in place of Ir, with one Ir vacancy", "activation_energy_eV": {"r²SCAN": 3.51, "PBEsol": 3.86, "RPBE": 3.29}}, "along [1-10]": {"carried_in_r²SCAN_by": "Be in place of Ir, with one Ir vacancy", "activation_energy_eV": {"r²SCAN": 2.74, "PBEsol": 3.1, "RPBE": 2.6}}, "along [33-2]": {"carried_in_r²SCAN_by": "Be in place of Ir, with one Ir vacancy", "activation_energy_eV": {"r²SCAN": 3.38, "PBEsol": 3.67, "RPBE": 3.13}}, "segregation_energy_eV_negative_if_bound": {"r²SCAN": -0.25, "PBEsol": -0.26, "RPBE": -0.23}, "easiest_top_over_the_lowest_state_in_the_perfect_crystal_eV": {"r²SCAN": 2.5, "PBEsol": 2.85, "RPBE": 2.37}, "easiest_direction_less_the_perfect_crystal_eV": {"r²SCAN": -0.77, "PBEsol": -0.75, "RPBE": -0.69}, "agreement": "The methods agree on the sign. In r²SCAN, PBEsol and RPBE the activation energy is lower along the boundary. They span 0.08 eV, or 10% of the largest.", "with_the_segregation_energy_counted": {"about": "That difference plus the segregation energy is the change in the activation energy of the flux of Be, while it's dilute and in equilibrium with the perfect crystal. A strongly bound one soon fills its sites, and then gains less.", "easiest_direction_less_the_perfect_crystal_eV": {"r²SCAN": -1.02, "PBEsol": -1.01, "RPBE": -0.92}, "agreement": "The methods agree on the sign. In r²SCAN, PBEsol and RPBE that flux has a lower activation energy along the boundary. They span 0.10 eV, or 10% of the largest."}, "log10_rates": {"about": "The common logarithm of (kT/h) exp(−E/kT), per second, with that activation energy as E. The prefactor is assumed, and entropies and correlation are left out, so it may be off by a few powers of ten.", "at_100_C": {"easiest direction": {"r²SCAN": -24.1, "PBEsol": -29.0, "RPBE": -22.2, "spread": 6.8}, "perfect crystal": {"r²SCAN": -34.5, "PBEsol": -39.2, "RPBE": -31.5, "spread": 7.7}}, "at_400_C": {"easiest direction": {"r²SCAN": -7.4, "PBEsol": -10.1, "RPBE": -6.3, "spread": 3.8}, "perfect crystal": {"r²SCAN": -13.1, "PBEsol": -15.8, "RPBE": -11.5, "spread": 4.3}}}}, "structures": {"of": "Be in place of Ir, with one Ir vacancy, at the boundary, relaxed in r²SCAN", "cell_A": [[9.5158, -4.5086, 0.0], [0.0, 9.0173, 0.0], [0.0, 0.0, 25.7641]], "boundary_at_z_A": 12.88, "symbols": "Ir Ir Ir Ir Ir Ir Ir Ir Ir Ir Ir Ir Ir Ir Ir Ir Ir Ir Ir Ir Ir Ir Ir Ir Ir Ir Ir Ir Ir Ir Ir Ir Ir Ir Ir Ir Ir Ir Ir Ir Ir Ir Ir Ir Ir Ir Ir Ir Ir Ir Ir Ir Ir Ir Ir Ir Ir Ir Ir Ir Ir Ir Ir Ir Ir Ir Ir Ir Ir Ir Ir Ir Ir Ir Ir Ir Ir Ir Ir Ir Ir Ir Ir Ir Ir Ir Ir Ir Ir Ir Ir Ir Ir Ir Ir Ir Ir Ir Ir Ir Ir Ir Ir Ir Ir Ir Ir Ir Ir Ir Ir Ir Ir Ir Ir Ir Ir Ir Ir Ir Ir Ir Ir Ir Ir Ir Ir Ir Ir Ir Ir Ir Ir Ir Ir Ir Ir Ir Ir Ir Ir Ir Ir Ir Ir Ir Ir Ir Ir Ir Ir Ir Be", "lowest_form_A": [[0.68, 2.23, 0.0], [2.04, 0.2, 1.29], [2.04, 0.2, 24.47], [2.04, 6.74, 0.0], [3.4, 4.71, 1.29], [3.4, 4.71, 24.47], [3.4, 2.23, 0.0], [4.76, 0.2, 1.29], [4.76, 0.2, 24.47], [4.76, 6.74, 0.0], [6.12, 4.71, 1.29], [6.12, 4.71, 24.47], [6.12, 2.23, 0.0], [7.48, 0.2, 1.29], [7.48, 0.2, 24.47], [7.48, 6.74, 0.0], [8.84, 4.71, 1.29], [8.84, 4.71, 24.47], [8.84, 2.23, 0.0], [10.2, 0.2, 1.29], [10.2, 0.2, 24.47], [2.04, 2.67, 2.35], [0.68, 0.62, 3.56], [3.4, 3.07, 4.7], [2.04, 1.02, 5.88], [2.04, 3.49, 7.05], [0.7, 1.43, 8.21], [3.4, 3.91, 9.39], [2.07, 1.91, 10.58], [3.42, 2.29, 12.87], [2.07, 4.32, 14.01], [2.04, 1.85, 15.18], [3.41, 3.89, 16.39], [0.69, 1.43, 17.56], [2.05, 3.48, 18.71], [2.04, 1.02, 19.88], [3.4, 3.07, 21.06], [0.68, 0.62, 22.2], [2.04, 2.67, 23.41], [3.4, 7.18, 2.35], [2.04, 5.13, 3.57], [4.76, 7.58, 4.71], [3.4, 5.53, 5.88], [3.4, 7.98, 7.03], [2.04, 5.95, 8.23], [4.75, 8.41, 9.35], [3.4, 6.3, 10.56], [3.4, 8.82, 11.6], [4.76, 6.76, 12.87], [3.4, 8.81, 14.15], [3.4, 6.34, 15.18], [4.76, 8.39, 16.42], [2.04, 5.94, 17.55], [3.4, 7.99, 18.73], [3.4, 5.53, 19.88], [4.76, 7.58, 21.06], [2.04, 5.12, 22.2], [3.4, 7.18, 23.42], [4.76, 2.67, 2.35], [3.4, 0.62, 3.56], [6.11, 3.07, 4.72], [4.76, 1.02, 5.88], [4.76, 3.48, 7.04], [3.4, 1.46, 8.21], [6.09, 3.9, 9.36], [4.74, 1.9, 10.57], [6.11, 2.3, 12.86], [4.75, 4.31, 14.06], [4.76, 1.84, 15.18], [6.11, 3.89, 16.4], [3.4, 1.43, 17.55], [4.76, 3.48, 18.71], [4.76, 1.02, 19.89], [6.12, 3.07, 21.05], [3.4, 0.62, 22.2], [4.76, 2.67, 23.41], [6.12, 7.18, 2.35], [4.76, 5.13, 3.57], [7.48, 7.58, 4.72], [6.12, 5.53, 5.88], [6.12, 7.99, 7.03], [4.76, 5.95, 8.24], [7.47, 8.39, 9.34], [6.1, 6.32, 10.56], [6.1, 8.82, 11.6], [7.47, 6.76, 12.86], [6.12, 8.8, 14.16], [6.12, 6.34, 15.19], [7.48, 8.4, 16.42], [4.76, 5.94, 17.55], [6.12, 7.99, 18.73], [6.12, 5.53, 19.88], [7.48, 7.58, 21.05], [4.76, 5.13, 22.2], [6.12, 7.18, 23.42], [7.48, 2.67, 2.35], [6.12, 0.62, 3.56], [8.83, 3.07, 4.72], [7.47, 1.02, 5.88], [7.47, 3.48, 7.04], [6.11, 1.43, 8.21], [8.84, 3.89, 9.34], [7.45, 1.86, 10.55], [7.46, 4.3, 11.58], [8.84, 2.26, 12.87], [7.47, 4.29, 14.14], [7.48, 1.83, 15.21], [8.84, 3.89, 16.42], [6.12, 1.43, 17.56], [7.47, 3.48, 18.71], [7.48, 1.02, 19.88], [8.84, 3.07, 21.05], [6.12, 0.62, 22.2], [7.48, 2.67, 23.42], [8.84, 7.18, 2.35], [7.48, 5.13, 3.57], [10.21, 7.58, 4.72], [8.84, 5.53, 5.88], [8.84, 7.99, 7.03], [7.48, 5.93, 8.21], [10.22, 8.4, 9.35], [8.85, 6.36, 10.55], [8.85, 8.8, 11.58], [10.2, 6.81, 12.86], [8.84, 8.81, 14.15], [8.85, 6.34, 15.21], [10.21, 8.4, 16.4], [7.48, 5.94, 17.56], [8.85, 7.99, 18.72], [8.84, 5.53, 19.88], [10.2, 7.58, 21.05], [7.48, 5.13, 22.19], [8.84, 7.18, 23.42], [10.2, 2.67, 2.35], [8.84, 0.62, 3.57], [11.55, 3.07, 4.71], [10.2, 1.02, 5.88], [10.19, 3.48, 7.03], [8.83, 1.42, 8.21], [11.57, 3.88, 9.35], [10.21, 1.81, 10.57], [10.21, 4.31, 11.59], [11.58, 2.24, 12.86], [10.2, 4.3, 14.16], [10.21, 1.83, 15.19], [11.56, 3.88, 16.42], [8.84, 1.43, 17.55], [10.2, 3.48, 18.73], [10.2, 1.02, 19.88], [11.56, 3.07, 21.06], [8.84, 0.62, 22.2], [10.2, 2.67, 23.42], [2.04, 4.32, 11.54]], "top_of_the_easiest_route_A": [[0.68, 2.23, 0.0], [2.04, 0.2, 1.29], [2.04, 0.2, 24.47], [2.04, 6.74, 0.0], [3.4, 4.71, 1.29], [3.4, 4.71, 24.47], [3.4, 2.23, 0.0], [4.76, 0.2, 1.29], [4.76, 0.2, 24.47], [4.76, 6.74, 0.0], [6.12, 4.71, 1.29], [6.12, 4.71, 24.47], [6.12, 2.23, 0.0], [7.48, 0.2, 1.29], [7.48, 0.2, 24.47], [7.48, 6.74, 0.0], [8.84, 4.71, 1.29], [8.84, 4.71, 24.47], [8.84, 2.23, 0.0], [10.2, 0.2, 1.29], [10.2, 0.2, 24.47], [2.04, 2.67, 2.35], [0.68, 0.62, 3.56], [3.4, 3.07, 4.7], [2.04, 1.02, 5.88], [2.04, 3.48, 7.05], [0.7, 1.42, 8.22], [3.4, 3.9, 9.36], [2.06, 1.91, 10.57], [3.41, 2.22, 12.88], [2.2, 4.32, 14.0], [2.05, 1.88, 15.19], [3.42, 3.9, 16.39], [0.7, 1.42, 17.55], [2.05, 3.49, 18.72], [2.04, 1.02, 19.89], [3.4, 3.07, 21.06], [0.68, 0.62, 22.2], [2.04, 2.67, 23.42], [3.4, 7.18, 2.35], [2.04, 5.13, 3.57], [4.76, 7.57, 4.71], [3.4, 5.53, 5.88], [3.4, 7.98, 7.03], [2.04, 5.94, 8.23], [4.74, 8.4, 9.35], [3.4, 6.25, 10.6], [3.39, 8.83, 11.59], [4.76, 6.87, 12.88], [3.4, 8.83, 14.17], [3.41, 6.35, 15.2], [4.76, 8.4, 16.42], [2.04, 5.94, 17.54], [3.4, 7.99, 18.74], [3.4, 5.53, 19.88], [4.76, 7.58, 21.06], [2.04, 5.13, 22.2], [3.4, 7.18, 23.42], [4.76, 2.67, 2.35], [3.4, 0.61, 3.56], [6.11, 3.07, 4.71], [4.75, 1.02, 5.87], [4.75, 3.48, 7.03], [3.4, 1.44, 8.2], [6.09, 3.88, 9.34], [4.74, 1.88, 10.55], [4.79, 4.37, 12.88], [6.15, 2.19, 12.88], [4.76, 1.86, 15.22], [6.1, 3.89, 16.42], [3.4, 1.44, 17.56], [4.75, 3.49, 18.72], [4.76, 1.03, 19.89], [6.12, 3.07, 21.06], [3.4, 0.62, 22.2], [4.76, 2.67, 23.42], [6.12, 7.18, 2.35], [4.76, 5.12, 3.57], [7.48, 7.58, 4.72], [6.12, 5.53, 5.88], [6.12, 7.98, 7.03], [4.75, 5.94, 8.24], [7.47, 8.39, 9.34], [6.11, 6.34, 10.55], [6.11, 8.83, 11.59], [7.48, 6.77, 12.88], [6.12, 8.83, 14.17], [6.11, 6.35, 15.22], [7.47, 8.4, 16.42], [4.76, 5.95, 17.53], [6.12, 7.99, 18.74], [6.12, 5.53, 19.88], [7.49, 7.58, 21.05], [4.76, 5.13, 22.2], [6.12, 7.18, 23.42], [7.48, 2.67, 2.35], [6.12, 0.62, 3.56], [8.82, 3.07, 4.72], [7.47, 1.02, 5.87], [7.47, 3.48, 7.04], [6.1, 1.42, 8.2], [8.83, 3.89, 9.35], [7.47, 1.86, 10.54], [7.38, 4.3, 11.6], [8.85, 2.25, 12.87], [7.38, 4.31, 14.15], [7.47, 1.86, 15.22], [8.83, 3.89, 16.41], [6.12, 1.44, 17.57], [7.48, 3.48, 18.73], [7.48, 1.02, 19.89], [8.83, 3.07, 21.04], [6.12, 0.62, 22.2], [7.48, 2.67, 23.42], [8.84, 7.18, 2.35], [7.48, 5.13, 3.57], [10.2, 7.58, 4.72], [8.84, 5.53, 5.88], [8.83, 7.99, 7.03], [7.48, 5.93, 8.21], [10.21, 8.4, 9.36], [8.85, 6.35, 10.55], [8.85, 8.8, 11.59], [10.2, 6.82, 12.86], [8.86, 8.82, 14.16], [8.85, 6.35, 15.21], [10.22, 8.4, 16.4], [7.49, 5.94, 17.55], [8.85, 8.0, 18.72], [8.84, 5.53, 19.88], [10.21, 7.58, 21.04], [7.48, 5.13, 22.2], [8.84, 7.18, 23.41], [10.2, 2.67, 2.35], [8.84, 0.62, 3.57], [11.55, 3.07, 4.71], [10.2, 1.02, 5.89], [10.19, 3.48, 7.03], [8.83, 1.42, 8.21], [11.56, 3.86, 9.36], [10.21, 1.81, 10.57], [10.19, 4.31, 11.6], [11.57, 2.26, 12.88], [10.18, 4.3, 14.16], [10.21, 1.83, 15.2], [11.56, 3.88, 16.42], [8.83, 1.43, 17.55], [10.2, 3.48, 18.73], [10.2, 1.03, 19.88], [11.56, 3.07, 21.06], [8.84, 0.62, 22.2], [10.2, 2.67, 23.41], [2.06, 4.3, 11.53]]}, "run_times": ["search for forms and paths on the learned potential PET-MAD, 21 runs (107 to 155 atoms): 2 to 593 s each on 8 vCPUs (AMD EPYC, AMD EPYC 9755, Intel Xeon).", "search for forms and paths on the learned potential PET-MAD, 3 runs (153 to 155 atoms): 44 to 1,923 s each on 16 vCPUs (AMD EPYC).", "force constants on the learned potential PET-MAD, from which DFT's optimiser starts, 16 runs (153 to 155 atoms): 52 to 252 s each on 8 vCPUs (AMD EPYC, Intel Xeon).", "r²SCAN relaxations of forms, paths and saddles in the DFT code, 19 runs (153 to 155 atoms): 13 to 108 s each on one H100.", "r²SCAN single point, with a search for lower electronic states, in the DFT code, 25 runs (107 to 155 atoms): 40 to 105 s each on one H100.", "PBEsol stresses of the perfect crystal, for its lattice, in the DFT code (1 atoms): 5 s on 16 vCPUs (AMD EPYC).", "PBEsol single point, with a search for lower electronic states, in the DFT code, 9 runs (153 to 155 atoms): 24 to 46 s each on one H100.", "RPBE stresses of the perfect crystal, for its lattice, in the DFT code (1 atoms): 5 s on 16 vCPUs (AMD EPYC).", "RPBE single point, with a search for lower electronic states, in the DFT code, 9 runs (153 to 155 atoms): 25 to 41 s each on one H100.", "r²SCAN single point, with a search for lower electronic states, in the DFT code, 2 runs (108 to 154 atoms): 49 to 67 s each on one H200.", "PBEsol single point, with a search for lower electronic states, in the DFT code (154 atoms): 23 s on one H200.", "RPBE single point, with a search for lower electronic states, in the DFT code (154 atoms): 34 s on one H200.", "r²SCAN relaxations of forms, paths and saddles in the DFT code, 6 runs (107 to 108 atoms): 399 to 1,130 s each on 8 vCPUs (AMD EPYC 9755).", "PBEsol single point, with a search for lower electronic states, in the DFT code, 5 runs (107 to 108 atoms): 218 to 355 s each on 8 vCPUs (AMD EPYC, AMD EPYC 9755).", "RPBE single point, with a search for lower electronic states, in the DFT code, 5 runs (107 to 108 atoms): 235 to 429 s each on 8 vCPUs (AMD EPYC, AMD EPYC 9755)."]}